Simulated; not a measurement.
{"formula": "Ba3Al2Sb4", "space_group": "Pnma", "property": "refractive index and optical absorption", "method": {"name": "r²SCAN+rVV10 by independent particles, moved to HSE06's gap, without excitons, local fields, phonons or spin–orbit coupling", "program": "dft", "known_error": "In our tests on 54 crystals with direct gaps over 1.2 eV, it missed the refractive index measured below the gap by 3% on average, while Abbe numbers were about a quarter too high, and absorption near the edge was often only half the measured."}, "notes": ["If p, d or f levels of Sb form a band edge, spin–orbit coupling mixes them, which can brighten a weak or forbidden transition, though not one that parity forbids, and can shrink the spread between polarisations.", "The onsets share the error of HSE06's gap. In our tests on 150 semiconductors to which it gave 1 to 4 eV, HSE06 missed the measured gap by 0.3 eV on average, and was up to about 1 eV too narrow in ionic ones.", "The remaining notes are on the crystal's structure and ground state.", "Without spin–orbit coupling, a narrow gap in r²SCAN+rVV10 of a compound of Sb, Te, Hg or Tl can be too wide as well as too narrow.", "With spin–orbit coupling a gap in r²SCAN+rVV10 is usually too narrow, so it needn't be nearer the real one than the gap without."], "caution": "Some of these results are doubtful; see the notes after them.", "structure": {"cell": {"a": 7.904, "b": 12.442, "c": 12.642}, "sites": [["Ba", "4c", 0.0883, 0.25, 0.2482], ["Ba", "8d", 0.0878, 0.0709, 0.864], ["Al", "8d", 0.061, 0.1284, 0.5399], ["Sb", "4c", 0.3292, 0.25, 0.4722], ["Sb", "4c", 0.4047, 0.25, 0.8153], ["Sb", "8d", 0.1663, 0.5628, 0.6128]], "relaxed_in": "r²SCAN+rVV10", "starting_structure": "a guess, made by putting other elements into another crystal's structure, and relaxing or resizing it with learned potentials"}, "values": {"refractive_index_at_long_wavelengths": 3.22, "electronic_permittivity": 10.4, "refractive_index_at_589_nm": 4.05, "refractive_index_at_589_nm_by_polarisation": {"along a": 3.89, "along b": 4.24, "along c": 4.02}, "birefringence_at_long_wavelengths": 0.119, "birefringence_at_589_nm": 0.358, "abbe_number": null, "onset_of_direct_absorption_at_1_per_μm_eV": 1.33, "onset_above_band_gap_eV": 0.27, "onset_of_direct_absorption_at_10_per_μm_eV": 1.97, "direct_absorption_at_589_nm_per_μm": 14, "efficiency_of_an_ideal_solar_cell_0.5_μm_thick_by_direct_absorption_percent": 23.0}, "ground_state": {"method": "r²SCAN+rVV10", "program": "dft", "energy_above_hull_meV_per_atom": 3, "magnetic_order": "none"}, "notes_on_the_results": {"notes": ["Every transition is moved up by 0.24 eV, which makes the least direct gap 1.21 eV, as in HSE06. The band gap in HSE06 is 1.06 eV, and without phonons nothing is absorbed between the two.", "The transition across r²SCAN+rVV10's least direct gap, at Γ, is forbidden or nearly so: its Kane energy 2|p|²/m is under 0.01 eV. The first transition at that point whose mean Kane energy is 1 eV or more lies 0.80 eV higher.", "Some polarisation reaches 1 per μm at 1.30 eV, and at 1.55 eV all of them do, a spread of 0.26 eV. By axis, it is first reached at 1.31 eV along a, 1.30 eV along b and 1.55 eV along c.", "Up to 8 eV, the mean ε₂, smoothed by 0.1 eV, has a peak of 16 at 4.0 eV.", "Light of 589 nm lies above the direct gap, so the index there is the real part of a complex one, which we haven't tested and which can change fast with the wavelength. The mean index rises by 0.0659 from 656 to 486 nm, for an Abbe number of 46.4, which doesn't count, since the crystal absorbs at or near those wavelengths.", "Sunlight (AM1.5G) offers 45.3 mA/cm² above the band gap of 1.06 eV, of which a film 500 nm thick on a mirror, with no reflection at its front, absorbs 33.0 by direct transitions. With only the radiative loss of a perfect absorber with that gap, a film's efficiency would be 23.0%.", "Spin–orbit coupling, which is left out, narrows the least direct gap by 0.20 eV, and may move the onsets by as much.", "The remaining notes are on the crystal's structure and ground state.", "The ground state's band edges weren't searched for again with spin–orbit coupling, so its gap with that may be too wide."]}, "run_times": {"this_property": ["HSE06 single point with band energies (36 atoms, 4 k-points, bands at 7 k-points): 44 s on 32 vCPUs (AMD EPYC).", "r²SCAN+rVV10 single point with independent-particle optics (36 atoms, 24 k-points, 12-point k-mesh for the optics, 463 bands, k·p interpolation between the k-points): 2.1 min on 16 vCPUs (AMD EPYC).", "r²SCAN+rVV10 single point with independent-particle optics (36 atoms, 24 k-points, 1 k-point for the optics, 119 empty bands): 69 s on 16 vCPUs (AMD EPYC).", "Together these used 75 vCPU-minutes."]}}